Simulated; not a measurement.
{"formula": "Y6As3P2Te", "space_group": "C2/m", "property": "optical response and colour of a metal", "method": {"name": "r²SCAN", "program": "dft", "known_error": "In our tests on 21 metals, its reflectance near 633 nm missed the measured one by 4 percentage points in the median, but by 19 to 28 in copper, TiN and AuAl₂, and in an earlier test by 38 in VN."}, "notes": ["The spectrum is that of independent particles, without local fields or spin–orbit coupling. The free electrons' damping isn't calculated, but taken as 0.1 eV. The transitions between bands are smeared by 0.1 eV, and their lifetimes, which would smooth peaks and dips, are left out.", "A reflectance is a flat surface's at normal incidence, and the colour is that of its mirror reflection in daylight. They and ε are means over polarisations. The film is free-standing and has that mean ε, and the sunlight is AM1.5G. The sphere is far smaller than the wavelength, and a value for a range is a mean over photon energy.", "The lowest plasmon is taken as the first energy at which ε₁ rises through zero with an ε₂ under 2, or under 5 if that zero is sharp. The strongest peak of energy loss can lie far higher."], "structure": {"cell": {"a": 17.948, "b": 4.119, "c": 8.273, "beta": 103.12}, "sites": [["Y", "4i", 0.1695, 0, 0.0802], ["Y", "4i", 0.1748, 0, 0.5939], ["Y", "4i", 0.4966, 0, 0.2296], ["As", "2a", 0, 0, 0], ["As", "4i", 0.3365, 0, 0.6672], ["P", "4i", 0.3327, 0, 0.1658], ["Te", "2c", 0, 0, 0.5]], "relaxed_in": "r²SCAN", "starting_structure": "a calculated one from the Alexandria database"}, "values": {"unscreened_plasma_energy_of_free_electrons_eV": 3.23, "least_unscreened_plasma_energy_over_polarisations_eV": 3.07, "polarisation_of_plasmon_and_onset": "none, as they are those of the mean ε", "lowest_plasmon_eV": 0.96, "interband_onset_eV": null, "width_of_clear_window_above_plasmon_eV": 0.46, "reflectance_percent": {"450 nm": 35, "550 nm": 35, "633 nm": 34, "650 nm": 34}, "permittivity_at_633_nm": {"ε1": 11, "ε2": 7.4}, "interband_ε2": {"0.5 eV": 1.5, "0.75 eV": 0.37, "1 eV": 0.28, "1.25 eV": 0.46, "1.5 eV": 1.9, "2 eV": 7.5, "3 eV": 9.4, "5 eV": 9.5}, "colour_CIELAB": {"L*": 66, "a*": -1, "b*": 0, "C*": 1}, "sunlight_absorbed_by_an_opaque_piece_percent": 65, "daylight_through_a_10_nm_film_percent": 42, "width_of_hyperbolic_range_eV": 0.0, "absorption_of_a_small_sphere_in_water_um2_per_um3": {"400 to 700 nm": 10, "700 to 1350 nm": 3.5}, "mean_interband_ε2_from_800_to_2500_nm": 0.67}, "ground_state": {"method": "r²SCAN", "program": "dft", "energy_above_hull_meV_per_atom": 22, "magnetic_order": "none"}, "notes_on_the_results": {"notes": ["The free electrons' plasma energy is 3.23 eV (3.4 along b, 3.2 at 44° from c and 3.1 at 31° from a). With the transitions between bands, the lowest plasmon lies at 0.96 eV, where the mean ε₁ rises through zero and ε₂, with the free electrons' part, is 1.4.", "Up to 8 eV, the mean ε₂ of the transitions between bands has a local peak of 9.9 at 4.4 eV. It is already over 1 at 0.3 eV, the lowest energy that is looked at, so no onset is given. But it falls under 1 higher up. Counting only energies below 5 eV, it stays there longest from 0.56 eV, and that stretch ends at 1.42 eV. It stays under 1 from the plasmon up to 1.42 eV, which is a clear window of 0.46 eV.", "Between 0.5 and 5 eV, a small sphere of it in water absorbs with its most prominent peak at 0.87 eV, where its cross-section for each volume is 43 μm² per μm³ and ε is −3.4 + 1.9i for the polarisation that absorbs most. The sphere's plasmon needs ε₁ near −3.5 and a small ε₂.", "From 5.84 eV to 5.96 eV, ε₁ is negative for one polarisation and positive for another. But to count as hyperbolic it has to be larger in size than ε₂ in both, and no such range is 0.05 eV wide. Within that stretch it comes nearest at 5.90 eV, where ε is −0.19 + 8.4i nearly perpendicular to the bc plane and 0.19 + 8.8i at 9° from c."]}, "run_times": {"this_property": ["r²SCAN single point with independent-particle optics (12 atoms, 240 k-points, 120-point k-mesh for the optics, 183 bands, k·p interpolation between the k-points): 58 s on 16 vCPUs (AMD EPYC)."]}}